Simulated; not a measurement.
{"formula": "ZnBeSe2", "space_group": "P3m1", "property": "lattice thermal conductivity", "of": {"temperature_K": 300}, "method": {"name": "the phonons' Boltzmann equation with three-phonon, four-phonon and isotope scattering, and wave-like tunnelling between branches, on forces from r²SCAN", "program": "The DFT code, phono3py 4.13 and FourPhonon 1.3, with our own scripts for the force constants", "known_error": "In our test of r²SCAN near 300 K on 44 crystals that are bonded in three dimensions, it lay typically 13% above single crystals' measured values and 50% above polycrystals', and one in ten was off by a factor of 2."}, "notes": ["Zn and Be are ordered here on sites with like surroundings, over which a real sample may mix them at random. The conductivity is the ordered model's. Scattering by disorder is left out, so the disordered alloy's may be several times lower, above all where it mixes unlike masses.", "The conductivity is a mean over directions, for the perfect lattice as it is at 0 K, whether or not that survives to this temperature.", "The force constants were fitted to the forces in 150 randomly displaced supercells, with Born charges found by perturbation theory with r²SCAN.", "The strongest bonds set the cubic forces' share, which says little of a loosely held atom.", "The carriers' medians are weighted by the heat that each mode carries, and that of the free path needn't be the product of the other two. These medians follow whichever modes still carry the heat, so more scattering can raise them.", "Branches are counted from the lowest at each wavevector.", "The phonons' mesh has 3,971 wavevectors, and a listed mode's share of the heat is that of all its equivalent wavevectors together. The modes nearest Γ also stand for the longer waves that the mesh misses, so their shares, and those of the lowest frequencies, depend on the mesh.", "The grains' walls are taken to scatter every phonon. The values by axis within one grain include tunnelling.", "An element's sites are numbered in the order in which the structure lists them.", "Wavevectors q are in the reciprocal axes of the conventional cell.", "The remaining notes are on the crystal's structure and ground state.", "The gap in r²SCAN is typically 20 to 30% too narrow, by our tests."], "structure": {"cell": {"a": 3.819, "c": 6.321}, "sites": [["Zn", "1a", 0, 0, 0], ["Be", "1b", "1/3", "2/3", 0.496], ["Se", "1a", 0, 0, 0.3854], ["Se", "1b", "1/3", "2/3", 0.8489]], "relaxed_in": "r²SCAN", "starting_structure": "a calculated one from the Alexandria database"}, "values": {"conductivity_W_per_m_K": 22, "conductivity_by_axis_W_per_m_K": {"a": 24, "b": 24, "c": 18}, "isotopically_pure_conductivity_W_per_m_K": 24, "conductivity_in_100_nm_grains_W_per_m_K": 10, "conductivity_by_axis_within_one_100_nm_grain_W_per_m_K": {"a": 12, "b": 12, "c": 7.0}, "frequency_below_which_heat_is_carried_in_100_nm_grains_cm-1": {"50%": 83, "90%": 155}, "percent_of_heat_by_the_lowest_three_branches_in_100_nm_grains": 63, "lattice_thermal_diffusivity_mm2_per_s": 12, "isochoric_heat_capacity_MJ_per_m3_K": 1.84, "heat_carriers": {"median_free_path_nm": 110, "median_speed_km_per_s": 2.5, "median_lifetime_ps": 41, "percent_of_heat_capacity_that_carries_half_the_heat": 1.7}, "frequency_below_which_heat_is_carried_cm-1": {"50%": 57, "90%": 128}, "percent_of_heat_by_frequency_cm-1": {"0 to 20": 12, "20 to 40": 23, "40 to 60": 18, "60 to 80": 15, "80 to 100": 13, "100 to 120": 7, "120 to 140": 4, "140 to 160": 3, "over 160": 4}, "percent_of_heat_by_branch": {"1": 29, "2": 27, "3": 22, "4": 9, "5": 10, "6": 2, "7 to 12": 1}, "modes_that_carry_the_most_heat": [{"branch": 1, "at": "q = (1/19, 0, 0)", "equivalent_wavevectors": 6, "frequency_cm-1": 14, "speed_km_per_s": 2.7, "lifetime_ps": 920, "percent_of_heat": 4.4}, {"branch": 3, "at": "q = (1/19, 0, 0)", "equivalent_wavevectors": 6, "frequency_cm-1": 26, "speed_km_per_s": 4.9, "lifetime_ps": 250, "percent_of_heat": 4.0}, {"branch": 2, "at": "q = (1/19, 0, 0)", "equivalent_wavevectors": 6, "frequency_cm-1": 14, "speed_km_per_s": 2.6, "lifetime_ps": 470, "percent_of_heat": 2.2}, {"branch": 3, "at": "q = (0, 1/19, 1/11)", "equivalent_wavevectors": 6, "frequency_cm-1": 35, "speed_km_per_s": 4.8, "lifetime_ps": 140, "percent_of_heat": 1.8}, {"branch": 3, "at": "q = (1/19, 0, 1/11)", "equivalent_wavevectors": 6, "frequency_cm-1": 35, "speed_km_per_s": 4.9, "lifetime_ps": 140, "percent_of_heat": 1.8}, {"branch": 2, "at": "q = (0, 0, 1/11)", "equivalent_wavevectors": 2, "frequency_cm-1": 12, "speed_km_per_s": 2.5, "lifetime_ps": 1100, "percent_of_heat": 1.6}, {"branch": 1, "at": "q = (0, 0, 1/11)", "equivalent_wavevectors": 2, "frequency_cm-1": 12, "speed_km_per_s": 2.5, "lifetime_ps": 1100, "percent_of_heat": 1.6}, {"branch": 1, "at": "q = (0, 1/19, 1/11)", "equivalent_wavevectors": 6, "frequency_cm-1": 20, "speed_km_per_s": 2.6, "lifetime_ps": 390, "percent_of_heat": 1.5}], "heat_capacity_weighted_anharmonic_linewidth_percent_of_frequency": 0.76, "cubic_forces_at_classical_thermal_displacements_percent_of_harmonic": 18, "four_phonon_percent_of_heat_carrying_phonons_scattering": 10, "tunnelling_percent_of_conductivity": 0}, "ground_state": {"method": "r²SCAN", "program": "dft", "energy_above_hull_meV_per_atom": 48, "magnetic_order": "none"}, "notes_on_the_results": {"notes": ["The conductivity would be 13% higher without four-phonon scattering, and 3% lower in the relaxation-time approximation.", "Our own correction for the longest sound waves, which phono3py's mesh samples poorly, gives 10% of the conductivity.", "By the fitted force constants, the lowest optical mode at Γ is 76 cm⁻¹, moving the atoms mostly perpendicular to c, with 74% of its kinetic energy on Se (57% on Se1 and 17% on Se2) and 21% on Zn; and the lowest mode of the waves that double the cell, at A, is 49 cm⁻¹, moving the atoms mostly perpendicular to c, with 56% of its kinetic energy on Se (48% on Se2) and 43% on Zn. A mode can be low because its atoms are heavy, so these shares needn't show which atom is held most loosely.", "A separate calculation of its harmonic spectrum, by frozen waves, found no imaginary mode at its own wavevectors."]}, "run_times": {"this_property": ["Drawing of randomly displaced supercells: 1 s on 4 vCPUs (AMD EPYC).", "r²SCAN single point, 140 runs: from 6 s (16 atoms, 20 k-points) to 44 s (32 atoms, 12 k-points) on 4 vCPUs, summing to 33 min.", "r²SCAN single point, 14 runs: from 7 s (32 atoms, 18 k-points) to 37 s (28 atoms, 20 k-points) on 16 vCPUs, summing to 3.3 min.", "r²SCAN DFPT permittivity and Born charges with their ground state (4 atoms, 240 k-points, further k-points of its own for the field's response): 59 s on 4 vCPUs (Intel Xeon).", "phono3py and FourPhonon, phonon Boltzmann transport with three-phonon scattering and randomly sampled four-phonon processes, after a fit of force constants to given forces (4 atoms, 3,971 three-phonon q-points): 6.9 min on 16 vCPUs (AMD EPYC).", "Together these used 5.0 vCPU-hours."]}}